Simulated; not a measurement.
{"formula": "C6H8N2O", "space_group": "P2_1/c", "property": "relaxed structure and formation energy", "method": {"name": "r²SCAN+rVV10", "program": "dft", "known_error": "On molecular and organic crystals with hydrogen in our tests, none with a Hubbard U, it put 14 formation energies 0.1 eV per atom below their measured enthalpies, and made volumes 5% too small, on average. Its competing phases and elements may have used any of our builds. Put on one zero, their energies agreed within 0.13 meV per atom in nine of ten, but about one magnetic run in fifty ended in another state."}, "notes": ["The hull is built from a list of measured and predicted phases of these elements, in the same method. Most of those were relaxed by a learned potential and then loosely by DFT, which in a few left the potential's cell as it was.", "The formation energy leaves out zero-point energy, which matters with so much hydrogen, and in our tests those of compounds rich in N–H bonds lay 0.06 to 0.19 eV per atom below their measured enthalpies.", "The cohesive energy is relative to free atoms, and not to free molecules.", "An organic compound can lie far above the hull and still keep, since its bonds change only over high barriers.", "The groups are judged by their atoms' distances, and leave out bonds to metals.", "A label such as C1 counts that element's sites, in the structure's order.", "The formation energy is relative to graphite, H₂ molecules, O₂ molecules and N₂ molecules.", "Our list of phases has no other structure of this formula, so none was compared.", "In a crystal of molecules, the gap in r²SCAN+rVV10 was typically 35 to 45% narrower than by G₀W₀ in our tests."], "values": {"formation_energy_eV_per_atom": -0.205, "energy_above_hull_meV_per_atom": 159, "cohesive_energy_eV_per_atom": 4.76, "band_gap_eV": 2.64, "gap_is_direct": false, "least_direct_gap_eV": 2.65, "density_g_per_cm3": 1.38, "volume_Å3_per_atom": 8.76, "magnetic_order": "none", "covalent_groups_of_non_metals_per_formula_unit": {"C6H8N2O": 1}, "dimensions_of_bonding": 0, "is_polar": false, "nearest_neighbours_Å": {"H–N": 1.05, "C–H": 1.09, "C–O": 1.25, "C–N": 1.31}, "neighbours": {"C1 and C6": "3 H at 1.09 to 1.10 Å and 1 C at 1.49 Å", "C2": "1 O at 1.25 Å, 1 N at 1.36 Å and 1 C at 1.45 Å", "C3 and C5": "1 N at 1.31 to 1.36 Å and 2 C at 1.37 to 1.49 Å", "C4": "1 H at 1.09 Å, 1 N at 1.36 Å and 1 C at 1.37 Å (N–C–C 120°)", "H1, H3, H4, H5, H6, H7 and H8": "1 C at 1.09 to 1.10 Å", "H2": "1 N at 1.05 Å, facing 1 O at 1.68 Å (N–H···O 178°)", "O": "1 C at 1.25 Å", "N1": "1 H at 1.05 Å and 2 C at 1.36 Å (C–N–C 123°)", "N2": "2 C at 1.31 and 1.36 Å (120° apart)"}, "lowest_mixture_of_other_formulas": [{"formula": "NH3·H2O", "space_group": "Pbca", "share_of_atoms": 0.412, "formation_energy_eV_per_atom": -0.675}, {"formula": "C", "share_of_atoms": 0.353}, {"formula": "NH3", "space_group": "P2_13", "share_of_atoms": 0.235, "formation_energy_eV_per_atom": -0.365, "structure_is_from": "the Materials Project"}], "energy_above_that_mixture_meV_per_atom": 159}, "measured": ["Measured at an unlisted temperature: a = 4.009 Å, b = 14.590 Å, c = 11.223 Å and β = 94.91° (Helliwell et al., Acta Crystallographica E, 2006; COD 2208241). The relaxed volume is 8.9% smaller. In the measured cell, the relaxed fractional coordinates put every atom but H within 0.11 Å of its measured place, and every H within 0.31 Å. A measured place of H is often rough, above all where it was found with X-rays, which hardly see H and put it too near the atom that it is bonded to.", "Measured: volume 9.62 Å³/atom (293 K, diffraction)."], "structure": {"cell": {"a": 3.775, "b": 14.479, "c": 10.938, "beta": 94.6}, "sites": [["C", "4e", 0.0836, 0.0727, 0.3882], ["C", "4e", 0.0897, 0.0653, 0.1596], ["C", "4e", 0.1761, 0.1164, 0.272], ["C", "4e", 0.3534, 0.1912, 0.0583], ["C", "4e", 0.4205, 0.2367, 0.1673], ["C", "4e", 0.4134, 0.6698, 0.8228], ["H", "4e", 0.1527, 0.1183, 0.4655], ["H", "4e", 0.1457, 0.0713, 0.9739], ["H", "4e", 0.1994, 0.5564, 0.1164], ["H", "4e", 0.2222, 0.0068, 0.4022], ["H", "4e", 0.1942, 0.6688, 0.7514], ["H", "4e", 0.3108, 0.6496, 0.9092], ["H", "4e", 0.4168, 0.2186, 0.9702], ["H", "4e", 0.3953, 0.1178, 0.703], ["O", "4e", 0.0687, 0.0106, 0.8439], ["N", "4e", 0.1944, 0.1071, 0.0567], ["N", "4e", 0.3322, 0.1971, 0.2739]], "relaxed_in": "r²SCAN+rVV10", "before_relaxation": {"source": "a measured one from the Crystallography Open Database", "space_group": "P2_1/c", "cell": {"a": 4.009, "b": 14.59, "c": 11.223, "beta": 94.91}, "sites": [["C", "4e", 0.0632, 0.0737, 0.3813], ["C", "4e", 0.0882, 0.0661, 0.1573], ["C", "4e", 0.1636, 0.1164, 0.2683], ["C", "4e", 0.3476, 0.1914, 0.0626], ["C", "4e", 0.4074, 0.2353, 0.1679], ["C", "4e", 0.4291, 0.672, 0.8194], ["H", "4e", 0.0956, 0.1171, 0.4456], ["H", "4e", 0.153, 0.0743, 0.982], ["H", "4e", 0.1684, 0.5564, 0.1292], ["H", "4e", 0.1981, 0.0204, 0.3999], ["H", "4e", 0.2372, 0.6755, 0.7623], ["H", "4e", 0.3602, 0.6529, 0.8954], ["H", "4e", 0.4122, 0.218, 0.9928], ["H", "4e", 0.4142, 0.1284, 0.7075], ["O", "4e", 0.0616, 0.0092, 0.8475], ["N", "4e", 0.1913, 0.1075, 0.0581], ["N", "4e", 0.3152, 0.1961, 0.2727]]}}, "notes_on_the_results": {"notes": ["DFT reaches this structure both by itself and after a learned potential has taken the relaxation's first steps. No distortion of lower symmetry was looked for, except any that an order of spins or orbitals brings, so the crystal may be unstable against one.", "Its volume ends 9% smaller than in the measured structure from which it began. The calculation leaves out thermal and zero-point expansion.", "The strongest bonds, judged by their lengths, form separate C₆H₈ON₂ groups, and the shortest contact between those is H–O at 1.68 Å. Between atoms other than H it is O–N at 2.72 Å.", "The relaxed crystal is itself among the listed phases, and the Materials Project or the COD lists a sample in its space group.", "No moments survive from a start with parallel spins.", "The band gap is indirect, from a point near k = (0.48, 0.08, −0.61) to the zone-boundary point k = (0.5, 0, 0). At their nearest, the two edges' k-points lie 0.23 Å⁻¹ apart. The least direct gap lies at the zone-boundary point k = (0.5, 0, 0). Here k is in the reciprocal axes of the conventional cell."]}, "run_times": {"relaxation_and_ground_state": ["The learned potential PET-MAD, first guess at the structure, which DFT may not use (68 atoms): 28 s on 4 vCPUs (AMD EPYC).", "r²SCAN+rVV10 single point, 2 runs (68 atoms, 20 k-points, spin-polarised): 15 to 27 s each on 16 vCPUs (Intel Xeon).", "r²SCAN+rVV10 relaxation, 4 runs (68 atoms): from 16 s (20 k-points, 2 steps) to 42 s (20 k-points, 17 steps) on 16 vCPUs (Intel Xeon), summing to 2.1 min.", "r²SCAN+rVV10 single point with band energies, 2 runs (68 atoms, 20 k-points): 13 s (bands at 20 k-points) and 24 s (bands at 55 k-points) on 16 vCPUs (Intel Xeon).", "Together these used 57 vCPU-minutes."]}}